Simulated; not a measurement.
{"formula": "Ti2Bi3Sb", "space_group": "Fmm2", "property": "relaxed structure and formation energy", "method": {"name": "r²SCAN", "program": "dft", "known_error": "On compounds other than oxides and halides in our tests, it missed measured formation enthalpies by 0.06 eV per atom and volumes by 1.6% on average. Its competing phases and elements may have used any of our builds. Put on one zero, their energies agreed within 0.13 meV per atom in nine of ten, but about one magnetic run in fifty ended in another state."}, "notes": ["A learned potential took the relaxation's first steps, and DFT finished it. No distortion of lower symmetry was looked for, except any that an order of spins or orbitals brings, so the crystal may be unstable against one.", "The values with spin–orbit coupling rest on a further run, with no atom moved and the spins started along c. All the others leave it out. In our tests on four compounds of Pb, formation energies lay 0.12 eV per atom below measured enthalpies on average without the coupling, and 0.03 below with it.", "The hull is built from a list of measured and predicted phases of these elements, in the same method. Most of those were relaxed by a learned potential and then loosely by DFT, which in a few left the potential's cell as it was.", "In our tests the cohesive energies of 22 transition metals missed by 0.4 eV per atom on average, and a compound carries its elements' errors in proportion.", "Without spin–orbit coupling, which lowers free atoms of Tl, Pb, Bi and Po, the cohesive energy is too high.", "The states at the Fermi level are averaged over about 0.1 eV.", "A label such as Bi1 counts that element's sites, in the structure's order.", "Our list of phases has no other structure of this formula, so none was compared."], "caution": "Some of these results are doubtful; see the notes after them.", "values": {"formation_energy_eV_per_atom": -0.218, "energy_above_hull_meV_per_atom": 59, "cohesive_energy_eV_per_atom": 3.34, "band_gap_eV": 0.0, "states_at_fermi_level_per_eV_per_atom": 0.29, "unenhanced_sommerfeld_coefficient_mJ_per_K2_per_mol_of_atoms": 0.68, "density_g_per_cm3": 9.85, "volume_Å3_per_atom": 23.72, "magnetic_order": "antiferromagnetic", "kind_of_order_is_decided_in_this_method": true, "net_moment_μB_per_formula_unit": 0.0, "formation_energy_with_spin_orbit_eV_per_atom": -0.179, "band_gap_with_spin_orbit_eV": 0.0, "states_at_fermi_level_with_spin_orbit_per_eV_per_atom": 0.33, "dimensions_of_bonding": 3, "is_polar": true, "nearest_neighbours_Å": {"Ti–Ti": 2.94, "Ti–Sb": 2.99, "Ti–Bi": 3.01}, "neighbours": {"Ti": "2 Ti at 2.94 Å, 2 Sb at 2.99 Å and 6 Bi (2 at 3.01 and 4 at 3.02 Å)", "Bi1": "4 Ti at 3.02 Å and 3 Sb (1 at 3.07 and 2 at 3.49 Å)", "Bi2": "4 Ti (2 at 3.01 and 2 at 3.02 Å) and 3 Bi (1 at 3.07 and 2 at 3.46 Å)", "Sb": "4 Ti at 2.99 Å and 3 Bi (1 at 3.07 and 2 at 3.49 Å)"}, "lowest_mixture_of_other_formulas": [{"formula": "Ti5Sb3", "space_group": "Pnma", "share_of_atoms": 0.444, "formation_energy_eV_per_atom": -0.562, "structure_is_from": "the Materials Project"}, {"formula": "Bi", "share_of_atoms": 0.389}, {"formula": "TiBi2", "space_group": "I4/mcm", "share_of_atoms": 0.167, "formation_energy_eV_per_atom": -0.164, "structure_is_by_analogy": true}], "energy_above_that_mixture_meV_per_atom": 59}, "structure": {"cell": {"a": 5.889, "b": 9.772, "c": 9.893}, "sites": [["Ti", "8b", 0.25, 0.25, 0], ["Bi", "4a", 0, 0, 0.0991], ["Bi", "8c", 0, 0.157, 0.7506], ["Sb", "4a", 0, 0, 0.4092]], "relaxed_in": "r²SCAN", "before_relaxation": {"source": "a calculated one from the Open Quantum Materials Database", "space_group": "Fmm2", "cell": {"a": 5.865, "b": 9.809, "c": 9.913}, "sites": [["Ti", "8b", 0.25, 0.25, 0], ["Bi", "4a", 0, 0, 0.0972], ["Bi", "8c", 0, 0.1575, 0.7511], ["Sb", "4a", 0, 0, 0.409]]}}, "notes_on_the_results": {"notes": ["The formation energy is relative to ω-Ti (lower in r²SCAN than its usual form), rhombohedral Bi and rhombohedral Sb.", "Only some starts reach its moments, and DFT often gives such a metal moments that the real one lacks, so this one's may not be real.", "Its electrons could fill whole bands, but these overlap the next by at least 1.00 eV."]}, "run_times": {"relaxation_and_ground_state": ["The learned potential PET-MAD, first guess at the structure, which DFT may not use (6 atoms): 13 s on 4 vCPUs (Intel Xeon).", "r²SCAN single point, 15 runs: from 19 s (6 atoms, 4×4×4 k-mesh, spin-polarised) to 70 s (12 atoms, 108 k-points, spin-polarised, light settings) on 4 vCPUs (Intel Xeon), summing to 9.4 min.", "r²SCAN single point (12 atoms, 336 k-points, spin-polarised): 20 s on 16 vCPUs (Intel Xeon).", "r²SCAN relaxation, 2 runs (6 atoms, 256 k-points): 41 s (6 steps) and 41 s (5 steps) on 4 vCPUs (Intel Xeon).", "r²SCAN relaxation (12 atoms, 128 k-points, spin-polarised, 5 steps): 37 s on 16 vCPUs (Intel Xeon).", "r²SCAN single point with band energies (12 atoms, 336 k-points, bands at 154 k-points, spin-polarised): 98 s on 16 vCPUs (Intel Xeon).", "r²SCAN single point with density of states (12 atoms, 75 k-points, 600-point k-mesh for the density of states, spin-polarised): 29 s on 16 vCPUs (Intel Xeon).", "r²SCAN+SOC single point with density of states (12 atoms, 75 k-points, 600-point k-mesh for the density of states): 3.2 min on 16 vCPUs (Intel Xeon).", "Together these used 2.4 vCPU-hours."]}}